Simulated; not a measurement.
{"formula": "Ba2CrN3", "space_group": "P-1", "property": "band gap under pressure", "method": {"name": "r²SCAN, from cells of slightly less and more volume with the shape and atoms relaxed, at 0 K", "program": "dft", "known_error": "In our tests of r²SCAN on nine mostly stiff crystals without moments, the gap's dE/d ln V was on average 1.0 eV from the measured one and its dE/dP 7 meV per GPa, though a soft crystal's error per GPa can be many times that."}, "caution": "Some of these results are doubtful; see the notes after them.", "values": {"gap_slope_with_pressure_meV_per_GPa": -8.3, "gap_slope_with_log_volume_eV": 0.67, "least_direct_gap_slope_with_log_volume_eV": 0.48, "hydrostatic_bulk_modulus_GPa": 80.0}, "structure": {"cell": {"a": 5.988, "b": 6.256, "c": 7.027, "alpha": 72.79, "beta": 67.5, "gamma": 63.74}, "sites": [["Ba", "2i", 0.0834, 0.1829, 0.1681], ["Ba", "2i", 0.34, 0.5591, 0.3065], ["Cr", "2i", 0.3671, 0.056, 0.6759], ["N", "2i", 0.1422, 0.3383, 0.732], ["N", "2i", 0.3169, 0.9221, 0.4968], ["N", "2i", 0.4046, 0.8493, 0.8932]], "relaxed_in": "r²SCAN", "starting_structure": "a guess, made by putting other elements into another crystal's structure, and relaxing or resizing it with learned potentials"}, "ground_state": {"method": "r²SCAN", "program": "dft", "energy_above_hull_meV_per_atom": 0, "band_gap_eV": 0.76, "magnetic_order": "none"}, "notes_on_the_results": {"notes": ["With 2% less and more volume (steps of 0.02 in ln V), and the shape and atoms relaxed, the pressure changes by +1.69 and −1.51 GPa, which is a bulk modulus of 80.0 GPa. Each 1% of volume changes a by 0.46%, b by 0.33% and c by 0.29%, and the angles too.", "The r²SCAN gap changes by −14 meV when squeezed and by +13 meV when stretched, so dE/d ln V is 0.67 eV and dE/dP is −8.3 meV per GPa.", "The least direct gap changes by −9 meV when squeezed and by +11 meV when stretched, so its dE/d ln V is 0.48 eV and its dE/dP is −6.0 meV per GPa.", "A slope of under 1 eV in the volume is within the method's error, so even its sign is unsure.", "The remaining notes are on the crystal's structure and ground state.", "Learned potentials relaxed some other structures of this formula and put them higher, and DFT didn't calculate them, so one may still be lower.", "At its size, the gap in r²SCAN is typically 20 to 40% too narrow, by our tests, and can be under half the real one."]}, "run_times": {"this_property": ["r²SCAN relaxation in a fixed cell, 9 runs (12 atoms, 210 k-points): from 18 s (3 steps) to 43 s (5 steps) on 16 vCPUs (AMD EPYC), summing to 3.9 min.", "r²SCAN single point with band energies, 3 runs (12 atoms): from 11 s to 12 s (both of those: 120 k-points, bands at 100 k-points) on 16 vCPUs (AMD EPYC), summing to 34 s.", "Together these used 71 vCPU-minutes."]}}